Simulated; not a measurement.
{"property": "formation energy and charge levels of a defect in a 2D semiconductor or insulator", "host": "monolayer SnSe₂ (1T)", "formula": "SnSe2", "defect": "Na on a site of Sn", "symbol": "Na_Sn", "series": ["Atoms on a site of Sn, in monolayer SnSe₂, with what is put in changing", "Monolayers with Na on the site of a cation, with the host changing"], "method": "Plane-wave PAW DFT in our DFT code, on a free-standing monolayer that repeats only in its plane, with no symmetry and no vibrations. r²SCAN+rVV10 made 78 rough relaxations in a cell of 36 sites at one k-point, from different sites, remade bonds, random moves and net spins, and from the lowest neutral shapes among 120 relaxations in a learned potential. The search had no starts from the learned potential PET-MAD. In 3,051 other cases its starts gave a neutral form over 0.1 eV (4% of a typical gap) below the other first starts' in 1.0%, and such a form of another defect in 2.4%. That test covered only neutral states. r²SCAN+rVV10 relaxed the lowest few at each charge in the main cell of 108 sites at Γ, and HSE06, which has no dispersion here, relaxed the lowest few of those, and each charge's shape at the next. r²SCAN+rVV10 also tried HSE06's lowest. rev-vdW-DF2 relaxed only r²SCAN+rVV10's lowest, or failing that HSE06's. Each of these three functionals has its own lattice, which is held. Forces were brought under 0.025 eV/Å. The charges from −2 to +2 were tried. The screened hybrid is a single point on HSE06's structure. It is r²SCAN with a share of exact exchange that follows the sheet's calculated screening, from 10% at short range to 100% at long range. Spin–orbit coupling is only in the values that name it, which are single points with any moment along the normal. Each listed charge's lowest state in the main cell was tested by our DFT code's search for lower electronic states. A charged cell is corrected to a lone defect by our own form of the dielectric-slab correction (after Komsa and others, Phys. Rev. X 4, 031044), with r²SCAN+rVV10's static polarisabilities and the far atoms' potentials.", "lab_check_and_known_error": "This kind missed its lab check for levels, sites and ionisation energies, and passed it for the type of doping. The levels were measured by tunnelling in Mo and W dichalcogenides on substrates, while these sheets are free, and are themselves uncertain by 0.1 to 0.35 eV. With spin–orbit shifts added, HSE06's one-electron levels missed 21 measured depths by 0.30 eV on average (14% of the gap, against a mark of 10%), mostly by being shallower, and ordered 87% of clearly different pairs rightly. Its charge transition levels missed 12 by 0.29 eV (15%), the screened hybrid's by 0.27 (14%), and both ordered only 55% rightly. HSE06 had the measured type of doping in 24 of 26 cases, and the site, shape or spin in 10 of 14, some of them measured on thicker crystals, and two hosts' ionisation energies missed by 3% on average. Before doubtful measurements were set aside those were 25 of 29, 10 of 15 and, for three hosts, 6%. No formation energy was checked against a measurement. In r²SCAN+rVV10, and mostly in Mo and W dichalcogenides, a cell about twice as large moved formation energies and levels by 0.02 eV on average (under 1% of the mean energy or gap), though a shallow carrier's can move by 0.2. In that functional VASP repeated 49 formation energies to 0.02 eV on average (0.7% of their mean size), and 99 levels to under 0.01 eV (0.3% of the gap). In 59 cases from across this kind, a search with three times the starts found an HSE06 state that was over 0.1 eV lower (4% of a typical gap) at 10 of 195 charges, by up to 0.85 eV, though at none in a Mo or W dichalcogenide.", "definitions": "A defect counts as named while its guests stay near their sites and no other atom leaves its own by most of a bond. Other defects of the same atoms, such as swaps, weren't searched in full. Charge transition levels are thermodynamic, between the lowest shapes and spins found at each charge, and include the weakly screened energy of charging a sheet in vacuum. Of the band gaps, only the screened hybrid's and G₀W₀'s have that energy too, so a level just beyond another method's edge (a negative depth) can be inside a free sheet's gap. The screened hybrid's depths can be a few tenths of an eV too large, as its gap is mostly wider than G₀W₀'s and lacks spin–orbit coupling. A substrate or a dielectric would narrow the gap, and make donors and acceptors shallower. A carrier spreads over the cell if its mean weight on the outer half of the atoms is over 60% of that on all. A charge that is only such a carrier isn't counted, and a method that doesn't hold a charge has no value for its levels. A defect that is positive at mid-gap acts as a donor, and one that is negative as an acceptor, while a neutral one may still be a deep trap. There two charges are given where a level lies within 0.1 eV, and a neutral defect's spread carrier counts as given up. The screening length is 2π times the in-plane polarisability. One-electron levels are Kohn–Sham eigenvalues above that method's valence band, aligned by the far atoms with no charge correction. They're among the ten bands on either side of the last filled one, less those that spread over the cell. Without spin or spin–orbit coupling each holds two electrons. HSE06's solid reservoirs have r²SCAN+rVV10's cells, which are scaled to its own minimum unless they hold layers, chains or molecules. In a limit that is rich in one of the host's elements, the monolayer sets the other's, and no further compound is considered. A method in which the monolayer is unstable against its elements has no such limits. Heights count from the bent sheet, and nearest atoms are in Å from the defect's middle, with z along the normal. Moments are Hirshfeld's. A small v is a vacancy.", "notes": ["Na_Sn(0) is counted, in r²SCAN+rVV10 and the runs that start from it, with another shape. There: One Na lies 0.23 Å along the normal and 0.07 Å sideways from a site of Sn, with 6 Se at 2.79 (×2), 2.84, 2.90 and 3.01 (×2) Å. Of the host's atoms, these have drawn together: Se–Se from 3.82 to 2.27 Å. Of the host's atoms, these have drawn apart: Se–Sn from 2.71 to 4.04 Å and Se–Sn from 2.71 to 4.05 Å. The sheet bends by 0.2 Å across the cell.", "Na_Sn(-2) has its Na 0.01 Å from the site in r²SCAN+rVV10, from which rev-vdW-DF2 starts, against HSE06's 0.14.", "In the screened hybrid the charge +2 isn't listed as stable, since it's the lowest only at Fermi levels where the perfect sheet itself traps carriers, or within 0.05 eV of those."], "host_values": {"lattice_constants_Å": {"HSE06": [3.823], "r²SCAN+rVV10": [3.815], "rev-vdW-DF2": [3.848]}, "bonds_in_HSE06_Å": {"Sn–Se": [2.7]}, "band_gap_eV": {"HSE06": 1.52, "screened hybrid": 2.36, "r²SCAN+rVV10": 1.1, "rev-vdW-DF2": 0.71, "r²SCAN+rVV10 with spin–orbit coupling": 1.08, "G₀W₀ from r²SCAN, on HSE06's structure": 2.19}, "valence_band_from_the_vacuum_eV": {"HSE06": -6.58, "screened hybrid": -7.05, "r²SCAN+rVV10": -6.34, "rev-vdW-DF2": -6.17, "r²SCAN+rVV10 with spin–orbit coupling": -6.29}, "static_screening_length_in_r²SCAN+rVV10_Å": 57.8, "carriers_trapped_by_the_perfect_sheet": {"about": "In the same cells and methods, the sheet with no defect was searched for a pair of holes or of electrons that traps itself, from joined atoms and broken bonds, and in HSE06 for a single carrier, from a few distortions. A positive depth means that they are lower trapped than in the band, and a negative one that the state is metastable. No barrier to trapping was calculated, and none of this was checked against a measurement.", "states": [{"carriers": "two holes", "structure_in_HSE06": "Of the host's atoms, these have drawn together: Se–Se from 3.82 to 2.39 Å. Of the host's atoms, these have drawn apart: Se–Sn from 2.70 to 3.85 Å (×2). The sheet bends by 0.2 Å across the cell.", "transition": "(+2/0)", "above_the_valence_band_eV": {"HSE06": -0.08, "screened hybrid": 0.24, "r²SCAN+rVV10": -0.44}}]}, "formation_energy_eV_per_formula_unit": {"HSE06": -1.22, "r²SCAN+rVV10": -1.11, "rev-vdW-DF2": -0.81}}, "formation_energy_when_neutral_eV": {"caution": "Some of these results are doubtful; see the notes after them.", "from bcc Na and α-Sn": {"HSE06": 1.46, "r²SCAN+rVV10": 1.6, "rev-vdW-DF2": 1.25}, "on the two limits": "They are lower bounds, since a guest's own compounds with the host's elements may form first, which can raise them by several eV.", "Sn-rich, with Na from bcc Na": {"HSE06": 1.46, "r²SCAN+rVV10": 1.6, "rev-vdW-DF2": 1.25}, "Se-rich, with Na from bcc Na": {"HSE06": 0.24, "r²SCAN+rVV10": 0.48, "rev-vdW-DF2": 0.44}, "notes_on_the_results": {"caution": ["At the charge 0, r²SCAN+rVV10 has another shape or spin than HSE06, and rev-vdW-DF2 starts from that."]}}, "charge_with_the_Fermi_level_at_mid_gap": {"HSE06": "+1 or 0", "screened hybrid": "0", "r²SCAN+rVV10": "0", "rev-vdW-DF2": "+1 or 0"}, "charges_stable_within_the_gap": {"HSE06": [1, 0, -1], "screened hybrid": [1, 0, -1]}, "charge_transition_levels": [{"transition": "(+2/+1)", "caution": "Some of these results are doubtful; see the notes after them.", "from_the_vacuum_eV": {"HSE06": -6.87, "screened hybrid": -6.95, "r²SCAN+rVV10": -6.84, "rev-vdW-DF2": -6.77, "r²SCAN+rVV10 with spin–orbit coupling": -6.83}, "above_the_valence_band_eV": {"HSE06": -0.29, "screened hybrid": 0.1, "r²SCAN+rVV10": -0.5, "rev-vdW-DF2": -0.6, "r²SCAN+rVV10 with spin–orbit coupling": -0.53}, "below_the_conduction_band_eV": {"HSE06": 1.81, "screened hybrid": 2.26, "r²SCAN+rVV10": 1.61, "rev-vdW-DF2": 1.31, "r²SCAN+rVV10 with spin–orbit coupling": 1.61}, "notes_on_the_results": {"caution": ["In HSE06 and the screened hybrid the perfect sheet's own level for trapped holes is deeper than this one or within 0.2 eV of it, so in this step the defect holds them little better, if at all. At the charge +1 the same atoms were 0.2 eV lower as another defect, in r²SCAN+rVV10, which isn't counted."]}}, {"transition": "(+1/0)", "caution": "Some of these results are doubtful; see the notes after them.", "from_the_vacuum_eV": {"HSE06": -5.81, "screened hybrid": -5.97, "r²SCAN+rVV10": -6.0, "rev-vdW-DF2": -5.89, "r²SCAN+rVV10 with spin–orbit coupling": -5.99}, "above_the_valence_band_eV": {"HSE06": 0.77, "screened hybrid": 1.08, "r²SCAN+rVV10": 0.34, "rev-vdW-DF2": 0.28, "r²SCAN+rVV10 with spin–orbit coupling": 0.3}, "below_the_conduction_band_eV": {"HSE06": 0.76, "screened hybrid": 1.28, "r²SCAN+rVV10": 0.76, "rev-vdW-DF2": 0.43, "r²SCAN+rVV10 with spin–orbit coupling": 0.77}, "notes_on_the_results": {"caution": ["At the charge 0, r²SCAN+rVV10 has another shape or spin than HSE06, and rev-vdW-DF2 starts from that. At the charge +1 the same atoms were 0.2 eV lower as another defect, in r²SCAN+rVV10, which isn't counted."]}}, {"transition": "(0/-1)", "caution": "Some of these results are doubtful; see the notes after them.", "from_the_vacuum_eV": {"HSE06": -5.58, "screened hybrid": -5.67, "r²SCAN+rVV10": -5.62, "rev-vdW-DF2": -5.58, "r²SCAN+rVV10 with spin–orbit coupling": -5.61}, "above_the_valence_band_eV": {"HSE06": 1.0, "screened hybrid": 1.38, "r²SCAN+rVV10": 0.72, "rev-vdW-DF2": 0.59, "r²SCAN+rVV10 with spin–orbit coupling": 0.69}, "below_the_conduction_band_eV": {"HSE06": 0.52, "screened hybrid": 0.98, "r²SCAN+rVV10": 0.39, "rev-vdW-DF2": 0.12, "r²SCAN+rVV10 with spin–orbit coupling": 0.39}, "notes_on_the_results": {"caution": ["At the charge 0, r²SCAN+rVV10 has another shape or spin than HSE06, and rev-vdW-DF2 starts from that."]}}, {"transition": "(-1/-2)", "from_the_vacuum_eV": {"HSE06": -4.38, "screened hybrid": -4.59, "r²SCAN+rVV10": -4.73, "rev-vdW-DF2": -4.65, "r²SCAN+rVV10 with spin–orbit coupling": -4.73}, "above_the_valence_band_eV": {"HSE06": 2.2, "screened hybrid": 2.46, "r²SCAN+rVV10": 1.61, "rev-vdW-DF2": 1.52, "r²SCAN+rVV10 with spin–orbit coupling": 1.56}, "below_the_conduction_band_eV": {"HSE06": -0.67, "screened hybrid": -0.09, "r²SCAN+rVV10": -0.5, "rev-vdW-DF2": -0.81, "r²SCAN+rVV10 with spin–orbit coupling": -0.49}}], "agreement_of_the_methods": "HSE06, r²SCAN+rVV10 and rev-vdW-DF2 agree on the sign of the formation energy from the elements, and span 0.35 eV, or 22% of the largest. HSE06, screened hybrid, r²SCAN+rVV10 and rev-vdW-DF2 agree on its charge at mid-gap, though a level lies close to there. From the vacuum, the 4 functionals' (+2/+1) levels span 0.18 eV, or 12% of HSE06's gap. From the vacuum, the 4 functionals' (+1/0) levels span 0.19 eV, or 12% of HSE06's gap. From the vacuum, the 4 functionals' (0/-1) levels span 0.09 eV, or 6% of HSE06's gap. From the vacuum, the 4 functionals' (-1/-2) levels span 0.35 eV, or 23% of HSE06's gap.", "states": [{"charge": 2, "method": "HSE06", "net_spin_μB": 1, "structure": "One Se lies 1.43 Å along the normal from a site of Sn, with 2 Se at 2.34 Å and 1 Sn at 2.70 Å. From it, that site's other neighbours are 3 Se at 3.99 and 4.08 (×2) Å. One Sn lies 1.27 Å along the normal and 0.09 Å sideways from a site of Sn, with 4 Se at 2.46, 2.50, 2.52 and 2.70 Å. One Na lies 0.07 Å along the normal and 0.06 Å sideways from a site of Sn, with 5 Se at 2.79 (×2), 2.86, 2.99 and 3.11 Å. A site of Se is empty. The sheet bends by 0.3 Å across the cell.", "largest_moments_μB": ["Se 0.50", "Se 0.25"], "Bader_charges_e": ["Se -0.09", "Sn +1.27", "Na +0.83"], "one_electron_levels_in_the_gap_eV": {"HSE06": ["1.08: down, empty, 87% on Se, 11% on Sn"], "r²SCAN+rVV10 with spin–orbit coupling": ["0.10 (×2): filled", "0.40: empty"]}, "charge_correction_eV": 2.22, "nearest_atoms": ["Se 0.52 1.37 -1.26", "Sn 0.42 1.38 1.44", "Na -1.44 -1.95 -0.02", "Se -1.40 2.65 -1.66", "Se 2.46 2.66 -1.55", "Se -1.70 0.25 1.98", "Se 2.58 0.27 2.08", "Se 0.48 3.86 1.86", "Se 0.58 -3.03 1.58", "Se -3.44 -0.65 -1.47", "Se -1.27 -4.21 -1.77", "Se -3.69 -3.39 1.59", "Sn 2.65 -2.23 0.43", "Se 4.03 -0.76 -1.21", "Sn -3.20 -5.18 -0.35", "Sn 0.49 -5.21 -0.08", "Sn -5.28 -1.93 -0.06", "Sn -3.52 1.32 0.22", "Se 2.55 -4.08 -1.48", "Sn 4.39 1.39 0.33", "Sn -1.47 4.82 0.10", "Sn 2.45 4.86 0.18"], "next_states_found": [{"higher_by_eV": {"HSE06": 0.11}, "net_spin_μB": 1, "structure": "One Se lies 1.38 Å along the normal from a site of Sn, with 2 Se at 2.34 Å and 1 Sn at 2.70 Å. From it, that site's other neighbours are 3 Se at 3.97, 3.99 and 4.06 Å. One Sn lies 1.32 Å along the normal and 0.05 Å sideways from a site of Sn, with 4 Se at 2.46, 2.50 (×2) and 2.70 Å. One Na lies 0.58 Å along the normal and 0.35 Å sideways from a site of Sn, with 5 Se at 2.78, 2.80, 2.84, 3.06 and 3.24 Å. A site of Se is empty. The sheet bends by 0.3 Å across the cell."}]}, {"charge": 1, "method": "HSE06", "net_spin_μB": 0, "structure": "One Se lies 1.45 Å along the normal from a site of Sn, with 2 Se at 2.34 Å and 1 Sn at 2.70 Å. From it, that site's other neighbours are 3 Se at 3.99, 4.07 and 4.09 Å. One Sn lies 1.25 Å along the normal and 0.08 Å sideways from a site of Sn, with 4 Se at 2.45, 2.51 (×2) and 2.70 Å. One Na lies 0.20 Å along the normal and 0.06 Å sideways from a site of Sn, with 5 Se at 2.82, 2.84, 2.86, 2.89 and 3.00 Å. A site of Se is empty. Of the host's atoms, these have drawn apart: Se–Sn from 2.70 to 3.16 Å. The sheet bends by 0.2 Å across the cell.", "Bader_charges_e": ["Se -0.09", "Sn +1.26", "Na +0.83"], "one_electron_levels_in_the_gap_eV": {"HSE06": ["0.14: filled, 91% on Se, 7% on Sn", "0.20: filled, 91% on Se, 6% on Sn"], "r²SCAN+rVV10 with spin–orbit coupling": ["0.20 (×2): filled", "0.27 (×2): filled"]}, "charge_correction_eV": 0.58, "nearest_atoms": ["Se 0.53 1.37 -1.32", "Sn 0.43 1.38 1.38", "Na -1.46 -1.94 -0.14", "Se -1.38 2.67 -1.74", "Se 2.48 2.65 -1.61", "Se -1.68 0.24 1.90", "Se 2.58 0.29 2.04", "Se 0.49 3.87 1.79", "Se 0.57 -2.97 1.55", "Se -3.47 -0.58 -1.58", "Se -1.35 -4.33 -1.69", "Se -3.47 -3.11 1.59", "Sn 2.66 -2.25 0.40", "Se 4.04 -0.77 -1.23", "Sn -3.26 -5.14 -0.06", "Sn -5.17 -1.95 -0.02", "Sn 0.45 -5.21 -0.03", "Sn -3.51 1.31 0.16", "Se 2.54 -4.11 -1.48", "Sn 4.40 1.37 0.30", "Sn -1.47 4.81 0.02", "Sn 2.45 4.84 0.11"], "next_states_found": [{"higher_by_eV": {"HSE06": 0.11}, "net_spin_μB": 0, "structure": "One Na lies on a site of Sn, with 4 Se at 2.76 (×2) and 2.93 (×2) Å. From it, that site's other neighbours are 2 Se at 3.52 Å. Of the host's atoms, these have drawn together: Se–Se from 3.82 to 2.36 Å (×2). Of the host's atoms, these have drawn apart: Se–Sn from 2.70 to 3.26 Å, Se–Sn from 2.70 to 3.27 Å, Se–Sn from 2.70 to 3.62 Å and Se–Sn from 2.70 to 3.63 Å. The sheet bends by 0.4 Å across the cell."}, {"higher_by_eV": {"HSE06": 0.53}, "net_spin_μB": 2, "structure": "One Se lies 0.13 Å beyond the sheet's outer plane of atoms, in line with a site of Sn along the normal, with 2 Se at 2.33 and 2.84 Å and 1 Sn at 2.62 Å. One Na lies 0.38 Å along the normal and 0.10 Å sideways from a site of Sn, with 5 Se at 2.78, 2.83, 2.87, 3.04 and 3.32 Å. A site of Se is empty, and around it Sn–Sn is 4.23 Å, against 3.82 Å in the perfect sheet. Those two sites are 2.70 Å apart. Of the host's atoms, these have drawn apart: Se–Sn from 2.70 to 3.67 Å and Se–Sn from 2.70 to 3.82 Å. The sheet bends by 0.3 Å across the cell."}]}, {"charge": 0, "method": "HSE06", "net_spin_μB": 1, "structure": "One Se lies 0.15 Å beyond the sheet's outer plane of atoms, in line with a site of Sn along the normal, with 2 Se at 2.33 and 2.83 Å and 1 Sn at 2.62 Å. One Na lies 0.26 Å along the normal and 0.08 Å sideways from a site of Sn, with 5 Se at 2.82, 2.85, 2.87, 2.93 and 3.01 Å. A site of Se is empty, and around it Sn–Sn is 4.25 Å, against 3.82 Å in the perfect sheet. Those two sites are 2.70 Å apart. Of the host's atoms, these have drawn apart: Se–Sn from 2.70 to 3.67 Å and Se–Sn from 2.70 to 3.81 Å. The sheet bends by 0.2 Å across the cell.", "largest_moments_μB": ["Se 0.43", "Se 0.28", "Se 0.06"], "Bader_charges_e": ["Se -0.22", "Na +0.84"], "one_electron_levels_in_the_gap_eV": {"HSE06": ["0.16: up, filled, 90% on Se, 7% on Sn", "0.20: up, filled, 91% on Se, 7% on Sn", "0.27: up, filled, 91% on Se, 7% on Sn", "0.19: down, filled, 91% on Se, 7% on Sn", "0.22: down, filled, 91% on Se, 6% on Sn", "1.26: down, empty, 81% on Se, 19% on Sn"], "r²SCAN+rVV10 with spin–orbit coupling": ["0.05: filled", "0.21 (×2): filled", "0.46: empty"]}, "nearest_atoms": ["Se 0.49 1.76 -1.55", "Na -1.24 -1.42 -0.19", "Se -1.45 3.05 -1.69", "Sn 0.63 1.80 1.06", "Se 0.80 -2.48 1.49", "Se -3.31 -0.15 -1.61", "Se 2.98 3.10 -1.62", "Se -3.23 -2.64 1.57", "Se -1.13 -3.85 -1.72", "Se -1.46 0.76 1.87", "Sn 2.89 -1.72 0.34", "Se 4.38 -0.36 -1.34", "Sn -3.03 -4.66 -0.08", "Sn -4.95 -1.48 -0.02", "Sn 0.69 -4.71 -0.07", "Sn -3.26 1.78 0.11", "Se 2.76 -3.63 -1.52", "Se 0.74 4.25 1.67", "Se 2.78 0.75 1.85"], "next_states_found": [{"higher_by_eV": {"HSE06": 0.02}, "net_spin_μB": 1, "structure": "One Na lies 0.16 Å along the normal and 0.08 Å sideways from a site of Sn, with 6 Se at 2.81 (×2), 2.84, 2.88 and 3.08 (×2) Å. Of the host's atoms, these have drawn together: Se–Se from 3.82 to 2.25 Å. Of the host's atoms, these have drawn apart: Se–Sn from 2.70 to 4.20 Å (×2). The sheet bends by 0.2 Å across the cell."}]}, {"charge": -1, "method": "HSE06", "net_spin_μB": 0, "structure": "One Na lies 0.34 Å along the normal from a site of Sn, with 6 Se at 2.83 (×2), 2.88 and 2.95 (×3) Å. Of the host's atoms, these have drawn together: Se–Se from 3.82 to 2.37 Å. Of the host's atoms, these have drawn apart: Se–Sn from 2.70 to 3.88 Å (×2). The sheet bends by 0.2 Å across the cell.", "Bader_charges_e": ["Na +0.83"], "one_electron_levels_in_the_gap_eV": {"HSE06": ["0.12 (×2): filled, 90% on Se, 8% on Sn", "0.28: filled, 92% on Se, 6% on Sn", "0.39: filled, 93% on Se, 5% on Sn"], "r²SCAN+rVV10 with spin–orbit coupling": ["0.09 (×2): filled", "0.17 (×2): filled", "0.32 (×2): filled", "0.41 (×2): filled"]}, "charge_correction_eV": 0.57, "nearest_atoms": ["Na 0.00 0.00 0.54", "Se -0.62 -1.72 -1.77", "Se -1.80 0.33 -1.77", "Se 2.02 1.16 -1.28", "Se -0.01 2.45 1.97", "Se 2.12 -1.23 1.97", "Se -2.28 -1.32 1.72", "Sn 1.89 3.23 0.29", "Sn 3.74 0.02 0.30", "Sn -2.06 -3.21 -0.05", "Sn -3.81 -0.18 -0.05", "Sn -1.84 3.48 0.49", "Sn 2.10 -3.33 0.49"], "next_states_found": [{"higher_by_eV": {"HSE06": 0.04}, "net_spin_μB": 0, "structure": "One Se lies 0.52 Å beyond the sheet's outer plane of atoms, bridging two atoms, with 1 Se at 2.32 Å and 1 Sn at 2.61 Å. One Na lies 0.25 Å along the normal and 0.11 Å sideways from a site of Sn, with 5 Se at 2.84 (×2), 2.88 and 2.90 (×2) Å and 2 Sn at 3.65 Å. A site of Se is empty, and around it Sn–Sn is 4.23 Å, against 3.82 Å in the perfect sheet. Those two sites are 2.70 Å apart. Of the host's atoms, these have drawn apart: Se–Sn from 2.70 to 3.51 Å."}, {"higher_by_eV": {"HSE06": 0.07}, "net_spin_μB": 0, "structure": "One Se lies 0.22 Å beyond the sheet's outer plane of atoms, bridging two atoms, with 1 Se at 2.32 Å, 1 Sn at 2.57 Å and 1 Na at 3.37 Å. One Na lies 0.29 Å along the normal and 0.13 Å sideways from a site of Sn, with 6 Se at 2.81, 2.87, 2.90, 2.97, 3.04 and 3.37 Å. A site of Se is empty, and around it Sn–Sn is 4.13 Å, against 3.82 Å in the perfect sheet. Those two sites are 2.71 Å apart. Of the host's atoms, these have drawn apart: Se–Sn from 2.70 to 3.55 Å and Se–Sn from 2.70 to 3.75 Å. The sheet bends by 0.2 Å across the cell."}]}, {"charge": -2, "method": "HSE06", "net_spin_μB": 1, "structure": "One Na lies 0.13 Å along the normal from a site of Sn, with 6 Se at 2.86, 2.88 (×2), 2.93 (×2) and 3.09 Å.", "largest_moments_μB": ["Se 0.54", "Se 0.07", "Se 0.06"], "Bader_charges_e": ["Na +0.83"], "one_electron_levels_in_the_gap_eV": {"HSE06": ["0.15: up, filled, 91% on Se, 8% on Sn", "0.28: up, filled, 92% on Se, 6% on Sn", "0.33: up, filled, 92% on Se, 6% on Sn", "0.18: down, filled, 91% on Se, 8% on Sn", "0.24: down, filled, 90% on Se, 8% on Sn", "0.40: down, filled, 92% on Se, 6% on Sn", "0.82: down, empty, 91% on Se, 6% on Sn"], "r²SCAN+rVV10 with spin–orbit coupling": ["0.13: filled", "0.18 (×2): filled", "0.28 (×2): filled", "0.34: filled", "0.44 (×2): partly filled"]}, "charge_correction_eV": 2.25, "nearest_atoms": ["Na 0.00 0.00 0.21", "Se -1.98 1.23 -1.56", "Se 0.08 -2.33 -1.56", "Se -2.11 -1.22 1.71", "Se 0.03 2.44 1.74", "Se 2.13 -1.20 1.74", "Se 2.21 1.27 -1.54", "Sn -1.83 -3.20 0.03", "Sn -3.69 0.02 0.04", "Sn -1.84 3.27 0.08", "Sn 1.91 -3.22 0.07", "Sn 3.82 -0.03 0.18", "Sn 1.88 3.33 0.18"]}], "lowest_neutral_shapes_of_the_search": [{"method": "r²SCAN+rVV10, roughly, in the small cell", "above_the_lowest_eV": 0.0, "net_spin_μB": 1, "structure": "One Se lies 0.14 Å beyond the sheet's outer plane of atoms, in line with a site of Sn along the normal, with 2 Se at 2.34 and 2.86 Å and 1 Sn at 2.62 Å. One Na lies 0.37 Å along the normal from a site of Sn, with 5 Se at 2.82, 2.85 (×2) and 2.95 (×2) Å. A site of Se is empty, and around it Sn–Sn is 4.09 Å, against 3.82 Å in the perfect sheet. Those two sites are 2.72 Å apart. Of the host's atoms, these have drawn apart: Se–Sn from 2.71 to 3.73 Å and Se–Sn from 2.71 to 3.79 Å. The sheet bends by 0.2 Å across the cell."}, {"method": "r²SCAN+rVV10, roughly, in the small cell", "above_the_lowest_eV": 0.13, "net_spin_μB": 1, "structure": "One Se lies 0.10 Å beyond the sheet's outer plane of atoms, bridging two atoms, with 1 Se at 2.34 Å and 1 Sn at 2.62 Å. One Na lies 0.35 Å along the normal and 0.07 Å sideways from a site of Sn, with 5 Se at 2.80, 2.83, 2.89, 2.97 and 3.01 Å. A site of Se is empty, and around it Sn–Sn is 4.12 Å, against 3.82 Å in the perfect sheet. Those two sites are 2.71 Å apart. Of the host's atoms, these have drawn apart: Se–Sn from 2.71 to 3.66 Å and Se–Sn from 2.71 to 3.86 Å. The sheet bends by 0.2 Å across the cell."}, {"method": "r²SCAN+rVV10, roughly, in the small cell", "above_the_lowest_eV": 0.15, "net_spin_μB": 1, "structure": "One Na lies 0.14 Å along the normal and 0.07 Å sideways from a site of Sn, with 6 Se at 2.79 (×2), 2.82, 2.87, 2.95 and 3.02 Å. Of the host's atoms, these have drawn together: Se–Se from 3.82 to 2.28 Å. Of the host's atoms, these have drawn apart: Se–Sn from 2.71 to 4.08 Å and Se–Sn from 2.71 to 4.11 Å."}, {"method": "r²SCAN+rVV10, roughly, in the small cell", "above_the_lowest_eV": 0.82, "net_spin_μB": 1, "structure": "One Na lies on a site of Sn, with 6 Se at 2.87 (×4) and 3.04 (×2) Å."}], "run_times": ["r²SCAN+rVV10 single point in our DFT code (36 atoms): 18 s on 4 vCPUs (AMD EPYC).", "r²SCAN+rVV10 rough relaxations of the search, up to eight in turn, in our DFT code, 16 runs (36 atoms): 53 to 5,200 s each on 4 vCPUs (AMD EPYC 9755).", "relaxations with a learned potential, and not DFT (36 atoms): 3 s on one shared H100.", "r²SCAN+rVV10 single point in our DFT code, 7 runs (108 atoms): 45 to 205 s each on 16 vCPUs (AMD EPYC, AMD EPYC 9755).", "r²SCAN+rVV10 relaxation in our DFT code, 17 runs (108 atoms): 200 to 831 s each on 16 vCPUs (AMD EPYC 9755, Intel Xeon 6975P-C).", "HSE06 single point in our DFT code (108 atoms): 14 s on one H200.", "HSE06 relaxation in our DFT code, 21 runs (108 atoms): 17 to 89 s each on one H100.", "HSE06 search for a lower electronic state in our DFT code, 7 runs (108 atoms): 34 to 45 s each on one H100.", "r²SCAN+rVV10 search for a lower electronic state in our DFT code, 6 runs (108 atoms): 290 to 551 s each on 16 vCPUs (AMD EPYC 9755, Intel Xeon 6975P-C).", "screened hybrid single point in our DFT code (108 atoms): 36 s on one H200.", "screened hybrid single point with a search for a lower electronic state in our DFT code, 5 runs (108 atoms): 48 to 149 s each on one H100.", "rev-vdW-DF2 single point in our DFT code (108 atoms): 47 s on 16 vCPUs (AMD EPYC).", "rev-vdW-DF2 relaxation with a search for a lower electronic state in our DFT code, 5 runs (108 atoms): 112 to 529 s each on 16 vCPUs (AMD EPYC 9755, Intel Xeon 6975P-C, Intel Xeon Platinum 8488C).", "r²SCAN+rVV10 spin–orbit single point in our DFT code (108 atoms): 14 s on one H200.", "r²SCAN+rVV10 spin–orbit single point with a search for a lower electronic state in our DFT code, 5 runs (108 atoms): 16 to 47 s each on one H100."]}